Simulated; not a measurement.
{"formula": "CaHf2WO8", "space_group": "Cmmm", "property": "relaxed structure and formation energy", "method": {"name": "r²SCAN", "program": "dft", "known_error": "On oxides and halides in our tests, it missed measured formation enthalpies by 0.07 eV per atom and volumes by 1% on average. Its competing phases and elements may have used any of our builds. Put on one zero, their energies agreed within 0.13 meV per atom in nine of ten, but about one magnetic run in fifty ended in another state."}, "notes": ["A learned potential took the relaxation's first steps, and DFT finished it. No distortion of lower symmetry was looked for, except any that an order of spins or orbitals brings, so the crystal may be unstable against one.", "The values with spin–orbit coupling rest on a further run, with no atom moved. All the others leave it out.", "The hull is built from a list of measured and predicted phases of these elements, in the same method. Most of those were relaxed by a learned potential and then loosely by DFT, which in a few left the potential's cell as it was.", "In our tests the cohesive energies of 22 transition metals missed by 0.4 eV per atom on average, and a compound carries its elements' errors in proportion.", "A label such as O1 counts that element's sites, in the structure's order.", "The formation energy is relative to fcc Ca, hcp Hf, bcc W and O₂ molecules.", "Our list of phases has no other structure of this formula, so none was compared.", "The gap in r²SCAN is typically 20 to 30% too narrow, by our tests."], "values": {"formation_energy_eV_per_atom": -3.221, "energy_above_hull_meV_per_atom": 117, "cohesive_energy_eV_per_atom": 7.01, "band_gap_eV": 2.89, "gap_is_direct": false, "least_direct_gap_eV": 3.1, "density_g_per_cm3": 7.77, "volume_Å3_per_atom": 12.63, "magnetic_order": "none", "formation_energy_with_spin_orbit_eV_per_atom": -3.214, "band_gap_with_spin_orbit_eV": 2.87, "least_direct_gap_with_spin_orbit_eV": 3.07, "dimensions_of_bonding": 3, "is_polar": false, "nearest_neighbours_Å": {"W–O": 1.9, "Hf–O": 2.02, "Ca–O": 2.2}, "neighbours": {"Ca": "6 O (2 at 2.20 and 4 at 2.32 Å) [CaO₆ octahedron, angles 70 to 110°]", "Hf": "6 O (2 at 2.02, 2 at 2.08 and 2 at 2.21 Å) [HfO₆ octahedron, angles 76 to 101°]", "W": "6 O (4 at 1.90 and 2 at 1.98 Å) [WO₆ octahedron]", "O1": "2 Hf at 2.02 Å and 1 Ca at 2.20 Å", "O2": "1 W at 1.98 Å and 2 Hf at 2.21 Å", "O3": "1 W at 1.90 Å, 1 Hf at 2.08 Å and 1 Ca at 2.32 Å"}, "shortest_distances_of_other_pairs_Å": {"Hf–Hf": 3.19, "Ca–W": 3.25, "Ca–Hf": 3.74, "Hf–W": 3.77}, "lowest_mixture_of_other_formulas": [{"formula": "HfO2", "space_group": "P2_1/c", "share_of_atoms": 0.5, "formation_energy_eV_per_atom": -3.802, "structure_is_from": "the Materials Project"}, {"formula": "CaWO4", "space_group": "I4_1/a", "share_of_atoms": 0.5, "formation_energy_eV_per_atom": -2.876, "structure_is_from": "the Materials Project"}], "energy_above_that_mixture_meV_per_atom": 117}, "structure": {"cell": {"a": 6.773, "b": 6.878, "c": 6.507}, "sites": [["Ca", "2a", 0, 0, 0], ["Hf", "4l", 0, 0.5, 0.2454], ["W", "2d", 0, 0, 0.5], ["O", "4i", 0, 0.3197, 0], ["O", "4j", 0, 0.2875, 0.5], ["O", "8o", 0.1965, 0, 0.2913]], "relaxed_in": "r²SCAN", "before_relaxation": {"source": "a calculated one from the Alexandria database", "space_group": "Cmmm", "cell": {"a": 6.839, "b": 6.946, "c": 6.558}, "sites": [["Ca", "2a", 0, 0, 0], ["Hf", "4l", 0, 0.5, 0.2442], ["W", "2d", 0, 0, 0.5], ["O", "4i", 0, 0.3206, 0], ["O", "4j", 0, 0.2893, 0.5], ["O", "8o", 0.1982, 0, 0.289]]}}, "notes_on_the_results": {"notes": ["Through its 6 O, Ca shares edges with 2 W, and corners with 8 Hf. Through its 6 O, Hf shares edges with 2 Hf, and corners with 4 Ca and 4 W. Through its 6 O, W shares edges with 2 Ca, and corners with 8 Hf.", "No moments survive from a start with parallel spins.", "The band gap is indirect, from Γ to the zone-boundary point k = (0, 0, 0.5). The least direct gap lies at a point near k = (0, 0, 0.4). Here k is in the reciprocal axes of the conventional cell."]}, "run_times": {"relaxation_and_ground_state": ["The learned potential PET-MAD, first guess at the structure, which DFT may not use (12 atoms): 12 s on 4 vCPUs (AMD EPYC).", "r²SCAN single point, 3 runs (12 atoms): from 6 s (36 k-points) to 14 s (256 k-points) on 4 vCPUs (AMD EPYC), summing to 34 s.", "r²SCAN relaxation (12 atoms, 72 k-points, 6 steps): 11 s on 4 vCPUs (AMD EPYC).", "r²SCAN single point with band energies, 3 runs (12 atoms, 72 k-points): from 8 s (bands at 8 k-points) to 17 s (bands at 91 k-points) on 4 vCPUs (AMD EPYC), summing to 34 s.", "r²SCAN+SOC single point with band energies (12 atoms, 36 k-points, bands at 13 k-points): 8 s on 16 vCPUs (AMD EPYC).", "Together these used 8.2 vCPU-minutes."]}}